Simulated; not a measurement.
{"reaction": "[Cd(H₂O)₇]²⁺ + NH₂OH ⇌ [Cd(NH₂OH)(H₂O)₅]²⁺ + 2 H₂O", "what": "Binding of NH₂OH, to give Cd(II) with 1 × hydroxylamine, at a net charge of +2", "ligand": {"name": "hydroxylamine", "as_a_neutral_molecule": "NH₂OH", "SMILES_without_its_movable_protons,_and_with_its_donors_numbered": "[NH2:1][O-:2]"}, "about": "An equilibrium in water at 25 °C and infinite dilution, of the sort that decides what wet etches, cleans and polishes dissolve and keep in solution. A complex here has one central atom, and is given in its lowest form found, with whatever number of bound waters that has. Ions and ligands are crossed to fill series, so many of these species would really precipitate, polymerise or react further, or form too slowly to be seen, and none of that is considered.", "series": ["Binding of NH₂OH, to give M(II) with 1 × hydroxylamine, at a net charge of +2", "Binding of L, with a charge of 0, to give Cd(II) with 1 × L, at a net charge of +2", "Binding of NH₂OH, to give Cd(II) with n × hydroxylamine, at a net charge of +2"], "method": {"solvent": "There are two models of the water, both inside a continuum. The fuller one gives each solute 12 explicit outer waters, beyond any that are bound to its centre. The other has no outer waters. The continuum has no hydrogen bonds, and hydrates small or highly charged ions too weakly, so without outer waters a reaction that neutralises charge is often too favourable by many powers of ten.", "structures": "The learned potential OrbMol-v2, with a cheap continuum and corrections from DFT, searched the number of bound waters, the donors, the protons' places, the shape and the conformation. The lowest forms were then relaxed in B3LYP-D4 by PySCF, in C-PCM water with SMD's radii, with def2-SVP on H to F, def2-TZVP on heavier atoms (less the main groups' f functions), and diffuse functions on N, chalcogens and halogens. They were ranked by their free energy in ωB97M-V, the main method, less 8 kJ/mol for each bound water, which is our estimate of its gain from outer waters. The lowest was given outer waters, as were any close second and any likely form with one or two more bound waters, which may last only among outer ones. The lowest of those was then taken, by that method and the potential's vibrations, or by DFT's own where those were in doubt. It's used in every method. The model with no outer waters uses the form from which that cluster was begun, which needn't be its own lowest. Except under its clusters, a species is described below as it is with no outer waters.", "outer_waters": "The learned potential searched about 250 arrangements of the outer waters on that form, and B3LYP-D4 relaxed the whole of the likeliest cluster in which the solute keeps its protons and ligands. Its vibrations are from one-sided differences of DFT's forces, less the potential's estimate of their anharmonic error. A solute X has the chemical potential of X(H₂O)₁₂, less that of (H₂O)₁₂ at a twelfth of the liquid's concentration. One minimum so stands for the liquid's many arrangements. Bound waters may come off as it relaxes, which leaves more than 12 outer ones, and those further ones are subtracted at water's own chemical potential. The solute's conformation isn't searched again among the waters, so it may keep an inner hydrogen bond that they would really open. A free ligand, or an ion with only water's ligands, usually has the mean of two or three independent searches. Any CCSD(T) value with outer waters is ωB97M-V's, plus what CCSD(T) changes in the reaction without them, in which each proton is for this counted as H₃O⁺ less H₂O. There is none if a species has another form among the waters.", "free_energies": "All methods share the terms for nuclear motion: a rigid rotor with B3LYP-D4's unscaled harmonic vibrations, from differences of its forces, with Grimme's free-rotor entropy for modes under about 100 cm⁻¹. Small imaginary wavenumbers, which waters' nearly free turns often give, count as real. The terms include the spin's multiplicity and the symmetry number, which for a complex and its clusters is that of its donors on the nearest ideal polyhedron, halved if it's chiral and its ligand isn't. A linear complex has the whole molecule's, if that is larger. Other forms, conformers and orbital degeneracy aren't counted. Solutes are at 1 mol/L, and water is the pure liquid.", "energies": "Final energies are single points by PySCF, in the def2-TZVPD basis with density fitting, in SMD's continuum of water at 25 °C, with SMD18's radii for Br and I and at least 2 Å for each metal. Elements past Kr have def2's scalar-relativistic core potentials, and there is no other relativity, no spin–orbit coupling and no counterpoise correction. The second continuum is C-PCM, with 1.2 times the van der Waals radii (1.32 Å for H, and at least 2.4 Å for metals) and no surface tensions. The values in a vacuum are on the same structures. There most ions with two or more negative charges don't bind their last electrons, which only the basis holds in. CCSD(T) is a composite estimate of its basis limit in a vacuum, with ωB97M-V's solvation energy added: Hartree–Fock in quadruple zeta, MP2's correlation extrapolated from triple and quadruple zeta (both by PySCF), and Psi4's DLPNO-CCSD(T) less its local MP2 in triple zeta, with its normal cut-offs, but for a tight one on pairs and looser ones on triples. The bases are jun-cc-pV(n+d)Z for H, B to F and Al to Cl, cc-pwCVnZ for the d block, and aug-cc-pwCVnZ less its highest diffuse shell for the heavier p block, with core potentials from Cu on. The d block's outer cores and the heavier p block's d shells are correlated, and other cores are frozen. On 14 small reactions of ours, the local approximation was 0.014 eV (0.6% of their mean size) from canonical CCSD(T) on average, and at most 0.04 eV (3%), and bound every complex a little too weakly.", "water": "With outer waters, a water molecule's chemical potential is the step from (H₂O)₁₂ to (H₂O)₁₃, by the means of about 16 searches of each. Without them, it's that of one molecule in the continuum, at 55.34 mol/L.", "properties": "Charges, spins and Wiberg's bond orders are of ωB97M-V's orbitals in SMD, in intrinsic atomic orbitals that are built on the free atoms' Hartree–Fock orbitals. The frontier levels are that calculation's too, where the lowest empty one is often a diffuse state, and the dipole is about the centre of mass.", "tests": "Of 464 species that were searched again with twice the starts, 13 came out over 14 kJ/mol lower with outer waters, which is 2.5 powers of ten in a constant, and 13 as much higher. The largest fall was 25 kJ/mol. Of 925 searches of outer waters on ions that had several, 1 ended over 25 kJ/mol above their middle one, or the lower of two. Such a stray is left out, but wouldn't be noticed in a complex with a ligand, which nearly always has only one. In 189 reactions with no outer waters, ωB97M-V/def2-QZVPPD was 2.9 kJ/mol from the main method on average (4.2% of their free energies' mean size). In 189 reactions with no outer waters, ωB97M-V by Psi4 was 0.9 kJ/mol from the main method on average (1.3% of their free energies' mean size).", "runs": "The runs below include those on rival forms, whose warnings needn't apply to the forms that are used."}, "results": [{"model": "with 12 outer waters", "equation": "[Cd(H₂O)₇]²⁺ + NH₂OH ⇌ [Cd(NH₂OH)(H₂O)₅]²⁺ + 2 H₂O", "known_error": "Against 553 binding constants that were measured, or follow from measured constants, ωB97M-V's values with 12 outer waters were 2.5 powers of ten off on average (50% of their mean size), with a mean error of +1.8. The other methods' average misses were: PBE0-D3(BJ) 3.3, r²SCAN-D4 2.9, CCSD(T) 2.5 (on 131). Between like-charged cases that differ only in the ion or the ligand, the 2741 changes were off by 67% of their measured mean size, and 92% of the 1754 of a power of ten or more had the right sign. Within one oxidation state, the 2708 changes were off by 67% of their measured mean size, and 92% of the 1736 of a power of ten or more had the right sign. The check of ωB97M-V, whose marks were 2 powers of ten, 50% and 85%, was missed. For the 270 with a ligand that we class, like this one, as binding by one donor, the mean error was +0.3, with a standard deviation of 1.9. For the 78 with this case's charges, the mean error was +2.4, with a standard deviation of 1.8. For the 25 with this ion, the mean error was +1.1, with a standard deviation of 2.6. Too few have this ligand to give an error for those.", "scatter": "Independent searches of one solute's outer waters scatter by about 6 kJ/mol, which here is a standard deviation of about 1.4 in the value.", "log₁₀ K of binding": {"ωB97M-V": 2.3, "PBE0-D3(BJ)": 4.9, "r²SCAN-D4": 3.1, "CCSD(T)": 3.1}, "agreement": "The 4 methods agree in sign, and span 2.6, or 113% of ωB97M-V's value. They share the structures and the model of the water, whose errors aren't in that spread."}, {"model": "with no outer waters", "equation": "[Cd(H₂O)₇]²⁺ + NH₂OH ⇌ [Cd(NH₂OH)(H₂O)₅]²⁺ + 2 H₂O", "known_error": "Against 553 binding constants that were measured, or follow from measured constants, ωB97M-V's values with no outer waters were 9.3 powers of ten off on average (185% of their mean size), with a mean error of +9.3. The other methods' average misses were: PBE0-D3(BJ) 10.0, r²SCAN-D4 10.1, LC-ωPBE-D3(BJ) 10.4, CCSD(T) 9.1 (on 188). Between like-charged cases that differ only in the ion or the ligand, the 2741 changes were off by 121% of their measured mean size, and 93% of the 1754 of a power of ten or more had the right sign. Within one oxidation state, the 2708 changes were off by 120% of their measured mean size, and 93% of the 1736 of a power of ten or more had the right sign. The check of ωB97M-V, whose marks were 2 powers of ten, 50% and 85%, was missed. For the 270 with a ligand that we class, like this one, as binding by one donor, the mean error was +6.9, with a standard deviation of 5.1. For the 78 with this case's charges, the mean error was +4.3, with a standard deviation of 3.5. For the 25 with this ion, the mean error was +6.9, with a standard deviation of 4.5. Too few have this ligand to give an error for those.", "log₁₀ K of binding": {"ωB97M-V": 2.2, "PBE0-D3(BJ)": 3.8, "r²SCAN-D4": 1.8, "LC-ωPBE-D3(BJ)": 3.9, "CCSD(T)": 2.9}, "agreement": "The 5 methods agree in sign, and span 2.1, or 95% of ωB97M-V's value. They share the structures and the model of the water, whose errors aren't in that spread.", "in_another_continuum": {"ωB97M-V in C-PCM": 2.3}}], "free_energy's_parts_kJ_per_mol": {"ωB97M-V energy in a vacuum": -3.5, "ωB97M-V SMD solvation": -2.7, "B3LYP-D4 nuclear motion, with spin and symmetry": -6.2, "total with no outer waters": -12.4, "ωB97M-V change to the model with outer waters": -0.8, "total with 12 outer waters": -13.2}, "species": [{"species": "[Cd(H₂O)₇]²⁺", "spin": "singlet", "coordination_number": 7, "shape": "capped trigonal prismatic", "bonds_to_the_centre": [{"donor": "H₂O", "B3LYP-D4_lengths_Å": [2.363, 2.377, 2.39, 2.394, 2.402, 2.414, 2.434], "ωB97M-V_bond_orders": [0.1, 0.1, 0.09, 0.09, 0.09, 0.09, 0.08]}], "ωB97M-V_charges_e": {"Cd": 1.61, "H₂O, on average": 0.06}, "most_positive_proton": {"on": "O", "ωB97M-V_charge_e": 0.429, "B3LYP-D4_bond_length_Å": 0.971}, "ωB97M-V_levels_eV": {"highest filled": -11.826, "lowest empty": 0.205}, "ωB97M-V_dipole_D": 5.0, "ωB97M-V_SMD_solvation_energy_kJ_per_mol": -905.4, "CCSD_T1_diagnostic": 0.0099, "B3LYP-D4_zero_point_energy_kJ_per_mol": 440.9, "B3LYP-D4_symmetric_stretch_of_the_bonds_to_the_centre_cm⁻¹": 290, "symmetry_number": 2, "searched": {"relaxations by the learned potential": 264, "constitutions ranked by DFT": 12, "forms that DFT began to relax": 7}, "other_forms": [{"form": "[Cd(H₂O)₆]²⁺", "spin": "singlet", "shape": "octahedral", "donors": {"H₂O": 6}, "free_energy_above_it_with_no_outer_waters_kJ_per_mol": {"ωB97M-V": -4.4, "PBE0-D3(BJ)": -9.8, "r²SCAN-D4": -1.4, "LC-ωPBE-D3(BJ)": -11.4}}, {"form": "[Cd(H₂O)₅]²⁺", "spin": "singlet", "shape": "trigonal bipyramidal", "donors": {"H₂O": 5}, "free_energy_above_it_with_no_outer_waters_kJ_per_mol": {"ωB97M-V": 10.3, "PBE0-D3(BJ)": 2.7, "r²SCAN-D4": 17.3, "LC-ωPBE-D3(BJ)": -0.6}}], "forms_compared_with_outer_waters": {"about": "Each is from its own search, and as DFT left it. Their free energies are by ωB97M-V and the learned potential's vibrations, and are unsure by about 10 kJ/mol. ", "forms": [{"form": "[Cd(H₂O)₇]²⁺", "spin": "singlet", "shape": "capped trigonal prismatic", "donors": {"H₂O": 7}, "free_energy_kJ_per_mol": 0}, {"form": "[Cd(H₂O)₆]²⁺", "spin": "singlet", "shape": "octahedral", "donors": {"H₂O": 6}, "free_energy_kJ_per_mol": 0}]}, "its_clusters_with_outer_waters": [{"hydrogen_bonds_given_to_the_outer_waters": 13, "hydrogen_bonds_taken_from_them": 3, "ωB97M-V_charge_on_them_e": 0.59, "B3LYP-D4_bonds_to_the_centre_Å": {"H₂O": [2.393, 2.398, 2.408, 2.408, 2.417, 2.456, 2.457]}, "ωB97M-V_chemical_potential_less_that_with_no_outer_waters_kJ_per_mol": -9.7}, {"hydrogen_bonds_given_to_the_outer_waters": 14, "hydrogen_bonds_taken_from_them": 4, "ωB97M-V_charge_on_them_e": 0.58, "B3LYP-D4_bonds_to_the_centre_Å": {"H₂O": [2.386, 2.4, 2.403, 2.42, 2.434, 2.437, 2.493]}, "ωB97M-V_chemical_potential_less_that_with_no_outer_waters_kJ_per_mol": -15.1}]}, {"species": "NH₂OH", "spin": "singlet", "the_ligands'_movable_protons_are_on": {"O on N": 1}, "most_positive_proton": {"on": "O", "ωB97M-V_charge_e": 0.421, "B3LYP-D4_bond_length_Å": 0.969}, "ωB97M-V_most_negative_donor's_charge_e": -0.55, "ωB97M-V_levels_eV": {"highest filled": -10.035, "lowest empty": 1.509}, "ωB97M-V_dipole_D": 0.78, "ωB97M-V_SMD_solvation_energy_kJ_per_mol": -21.9, "CCSD_T1_diagnostic": 0.0104, "B3LYP-D4_zero_point_energy_kJ_per_mol": 104.1, "symmetry_number": 1, "searched": {"relaxations by the learned potential": 132, "constitutions ranked by DFT": 2, "forms that DFT began to relax": 3}, "its_clusters_with_outer_waters": [{"hydrogen_bonds_given_to_the_outer_waters": 2, "hydrogen_bonds_taken_from_them": 2, "ωB97M-V_charge_on_them_e": -0.06, "ωB97M-V_chemical_potential_less_that_with_no_outer_waters_kJ_per_mol": 6.5}, {"hydrogen_bonds_given_to_the_outer_waters": 2, "hydrogen_bonds_taken_from_them": 2, "ωB97M-V_charge_on_them_e": -0.05, "ωB97M-V_chemical_potential_less_that_with_no_outer_waters_kJ_per_mol": 9.8}, {"hydrogen_bonds_given_to_the_outer_waters": 1, "hydrogen_bonds_taken_from_them": 2, "ωB97M-V_charge_on_them_e": -0.06, "ωB97M-V_chemical_potential_less_that_with_no_outer_waters_kJ_per_mol": 15.2}]}, {"species": "[Cd(NH₂OH)(H₂O)₅]²⁺", "spin": "singlet", "coordination_number": 6, "shape": "octahedral", "opposite_each_other": ["H₂O and H₂O", "H₂O and H₂O", "H₂O and amine N of NH₂OH"], "bonds_to_the_centre": [{"donor": "amine N of NH₂OH", "B3LYP-D4_lengths_Å": [2.337], "ωB97M-V_bond_orders": [0.16]}, {"donor": "H₂O", "B3LYP-D4_lengths_Å": [2.334, 2.346, 2.358, 2.363, 2.371], "ωB97M-V_bond_orders": [0.11, 0.1, 0.1, 0.1, 0.1]}], "ωB97M-V_charges_e": {"Cd": 1.58, "NH₂OH": 0.13, "H₂O, on average": 0.06}, "the_ligands'_movable_protons_are_on": {"O on N": 1}, "most_positive_proton": {"on": "O", "ωB97M-V_charge_e": 0.433, "B3LYP-D4_bond_length_Å": 0.971}, "ωB97M-V_levels_eV": {"highest filled": -11.158, "lowest empty": 0.289}, "ωB97M-V_dipole_D": 3.84, "ωB97M-V_SMD_solvation_energy_kJ_per_mol": -868.5, "CCSD_T1_diagnostic": 0.01, "B3LYP-D4_zero_point_energy_kJ_per_mol": 426.3, "symmetry_number": 4, "searched": {"relaxations by the learned potential": 528, "constitutions ranked by DFT": 56, "forms that DFT began to relax": 11}, "other_forms": [{"form": "[Cd(NH₂OH)(H₂O)₆]²⁺", "spin": "singlet", "shape": "pentagonal bipyramidal", "donors": {"amine N of NH₂OH": 1, "H₂O": 6}, "the_ligands'_movable_protons_are_on": {"O on N": 1}, "free_energy_above_it_with_no_outer_waters_kJ_per_mol": {"ωB97M-V": 10.6, "PBE0-D3(BJ)": 15.2, "r²SCAN-D4": 7.8, "LC-ωPBE-D3(BJ)": 17.7}}, {"form": "[Cd(NH₂OH)(H₂O)₄]²⁺", "spin": "singlet", "shape": "trigonal bipyramidal", "donors": {"amine N of NH₂OH": 1, "H₂O": 4}, "the_ligands'_movable_protons_are_on": {"O on N": 1}, "free_energy_above_it_with_no_outer_waters_kJ_per_mol": {"ωB97M-V": 11.5, "PBE0-D3(BJ)": 9.1, "r²SCAN-D4": 15.2, "LC-ωPBE-D3(BJ)": 7.5}}], "B3LYP-D4_harmonic_wavenumbers_cm⁻¹": "56i 27 37 47 55 62 67 68 76 79 86 94 98 118 179 213 223 229 262 265 279 295 333 380 393 396 402 462 490 495 498 507 563 616 1000 1192 1326 1392 1572 1573 1575 1575 1576 1608 3437 3521 3670 3710 3748 3749 3749 3750 3804 3825 3825 3826 3826", "B3LYP-D4_atoms_Å": "Cd 0.000 0.000 0.000; N -0.714 2.089 -0.769; O -1.424 2.745 0.266; H 0.090 2.669 -1.034; H -1.328 2.017 -1.589; O 2.214 0.753 0.302; O 0.649 -2.069 0.862; O -2.145 -0.986 -0.119; O 0.631 -0.772 -2.124; O -0.511 0.852 2.153; H -1.642 3.645 -0.039; H 2.866 0.180 -0.133; H 2.477 0.769 1.237; H 1.439 -2.011 1.424; H -0.034 -2.471 1.424; H -2.850 -0.321 -0.170; H -2.259 -1.534 -0.913; H 0.020 -0.495 -2.827; H 0.649 -1.742 -2.173; H -0.978 1.684 1.947; H -1.160 0.301 2.620", "forms_compared_with_outer_waters": {"about": "Each is from its own search, and as DFT left it. Their free energies are by ωB97M-V and the learned potential's vibrations, and are unsure by about 10 kJ/mol. ", "forms": [{"form": "[Cd(NH₂OH)(H₂O)₅]²⁺", "spin": "singlet", "shape": "octahedral", "donors": {"amine N of NH₂OH": 1, "H₂O": 5}, "the_ligands'_movable_protons_are_on": {"O on N": 1}, "free_energy_kJ_per_mol": 0}, {"form": "[Cd(NH₂OH)(H₂O)₆]²⁺", "spin": "singlet", "shape": "capped trigonal prismatic", "donors": {"amine N of NH₂OH": 1, "H₂O": 6}, "the_ligands'_movable_protons_are_on": {"O on N": 1}, "free_energy_kJ_per_mol": 17}]}, "its_clusters_with_outer_waters": [{"hydrogen_bonds_given_to_the_outer_waters": 11, "hydrogen_bonds_taken_from_them": 4, "ωB97M-V_charge_on_them_e": 0.5, "B3LYP-D4_bonds_to_the_centre_Å": {"amine N of NH₂OH": [2.355], "H₂O": [2.296, 2.351, 2.374, 2.387, 2.43]}, "ωB97M-V_chemical_potential_less_that_with_no_outer_waters_kJ_per_mol": -20.8}], "the_first_cluster's_B3LYP-D4_atoms_Å": "Cd 0.000 0.000 0.000; N -0.414 1.832 -1.421; O -0.992 3.029 -0.900; H 0.423 2.103 -1.949; H -1.090 1.510 -2.121; O 2.113 0.722 0.535; O 0.455 -2.066 1.025; O -2.221 -0.869 -0.468; O 0.607 -0.904 -2.124; O -1.211 0.850 1.856; H -0.349 3.350 -0.198; H 2.790 0.089 0.184; H 2.243 0.757 1.521; H 0.807 -1.930 1.939; H -0.420 -2.513 1.159; H -2.783 -0.080 -0.327; H -2.231 -1.036 -1.441; H -0.232 -1.055 -2.610; H 1.024 -1.779 -1.965; H -2.047 1.166 1.451; H -1.459 0.116 2.480; O 0.778 3.941 0.839; H 1.654 3.612 0.584; H 0.617 3.564 1.740; O 2.313 0.859 3.229; H 1.871 0.016 3.479; H 1.629 1.550 3.372; O 3.899 -1.071 -0.484; H 4.287 -0.750 -1.311; H 3.320 -1.826 -0.745; O -3.476 1.335 -2.868; H -3.489 1.486 -1.900; H -3.203 2.183 -3.250; O 0.229 2.701 3.198; H -0.239 3.134 3.928; H -0.408 2.058 2.794; O -1.982 -0.928 -3.188; H -2.432 -1.551 -3.779; H -2.501 -0.086 -3.225; O -1.703 -1.236 3.501; H -1.980 -1.923 2.842; H -2.394 -1.201 4.179; O 1.005 -1.546 3.649; H 0.033 -1.462 3.802; H 1.317 -2.233 4.256; O -3.212 1.742 0.020; H -3.968 2.249 0.352; H -2.512 2.399 -0.217; O 1.995 -2.995 -1.002; H 2.100 -3.953 -1.100; H 1.456 -2.848 -0.186; O -2.105 -2.856 1.389; H -2.553 -3.720 1.227; H -2.362 -2.241 0.665; O -3.301 -5.308 1.042; H -4.262 -5.266 0.914; H -2.973 -5.791 0.267"}], "run_times": ["a search by a learned potential (OrbMol-v2, with a cheap continuum), with single points by B3LYP-D4 in C-PCM water in PySCF, 4 runs (3 to 25 atoms): 18 to 365 s each on 8 vCPUs (AMD EPYC).", "relaxation of the likeliest forms by B3LYP-D4 in C-PCM water, in PySCF, 6 runs (16 to 27 atoms): 116 to 1,116 s each on 8 vCPUs (AMD EPYC, Intel Xeon).", "a search by a learned potential (OrbMol-v2, with a cheap continuum), with single points and forces by B3LYP-D4 in C-PCM water in PySCF, 3 runs (24 to 27 atoms): 228 to 603 s each on 8 vCPUs (AMD EPYC, Intel Xeon).", "relaxation of the likeliest forms by B3LYP-D4 in C-PCM water, in PySCF, 2 runs (3 to 5 atoms): 17 to 33 s each on 4 vCPUs (AMD EPYC).", "vibrations by B3LYP-D4 in C-PCM water, in PySCF, 2 runs (3 to 5 atoms): 5 to 11 s each on 4 vCPUs (AMD EPYC).", "def2-TZVPD single points in PySCF, in four functionals in SMD water, and in ωB97M-V also in C-PCM and a vacuum, 13 runs (3 to 24 atoms): 11 to 741 s each on 4 vCPUs (AMD EPYC, Intel Xeon).", "vibrations by B3LYP-D4 in C-PCM water, in PySCF, 7 runs (16 to 24 atoms): 158 to 667 s each on 16 vCPUs (AMD EPYC, Intel Xeon).", "a search of outer waters by a learned potential (OrbMol-v2, with a cheap continuum), 9 runs (41 to 60 atoms): 557 to 1,220 s each on 32 vCPUs (AMD EPYC, Intel Xeon).", "relaxation with outer waters by B3LYP-D4 in C-PCM water, in PySCF, 9 runs (41 to 60 atoms): 406 to 1,335 s each on 16 vCPUs (AMD EPYC, Intel Xeon).", "def2-TZVPD single points in PySCF, in three functionals in SMD water, 3 runs (58 to 60 atoms): 701 to 760 s each on 32 vCPUs (AMD EPYC).", "def2-TZVPD single points in PySCF, in three functionals in SMD water, 3 runs (55 to 57 atoms): 931 to 1,126 s each on 16 vCPUs (AMD EPYC).", "vibrations with outer waters by B3LYP-D4 in C-PCM water, in PySCF, 9 runs (41 to 58 atoms): 809 to 2,785 s each on 32 vCPUs (AMD EPYC, Intel Xeon).", "def2-TZVPD single points in PySCF, in three functionals in SMD water, 3 runs (41 atoms): 702 to 901 s each on 8 vCPUs (AMD EPYC, Intel Xeon)."]}